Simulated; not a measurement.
{"formula": "KNaTiO3", "space_group": "C2/c", "property": "large polarons", "method": {"name": "r²SCAN, by Fröhlich's model and Feynman's solution of it, from the band masses, the Born charges and the vibrations at Γ", "program": "dft", "known_error": "In our tests on six simple semiconductors and halides, the electrons' coupling lay within 20% of the value that follows from measurements in five (listed by Devreese, arXiv:cond-mat/0004497) and was half of it in CuCl (whose measured phonon we took from memory), and holes, edges of d or f bands and compounds of Pb, Bi or Po weren't tested."}, "notes": ["Masses are in electron masses, at the polar phonons' energy from each band edge, and α is the Fröhlich coupling. The model leaves out short-range forces, which can trap a carrier whatever its α.", "Here k is in the reciprocal vectors of the cell that is given.", "The remaining notes are on the crystal's structure and ground state.", "In a wide-gap oxide of Ti, V, Nb, Ta, Mo or W, the gap in r²SCAN is typically 0 to 15% below the measured edge of absorption, by our tests."], "caution": "Some of these results are doubtful; see the notes after them.", "structure": {"cell": {"a": 5.763, "b": 10.953, "c": 5.457, "beta": 97.42}, "sites": [["K", "4e", 0, 0.237, 0.25], ["Na", "4e", 0, 0.9227, 0.25], ["Ti", "4e", 0, 0.5532, 0.25], ["O", "4e", 0, 0.7142, 0.25], ["O", "8f", 0.215, 0.4755, 0.4959]], "relaxed_in": "r²SCAN", "starting_structure": "a calculated one from the Materials Project"}, "values": {"electron_frohlich_coupling": 7.93, "electron_polaron_binding_meV": null, "electron_polaron_mass_m_e": null, "hole_frohlich_coupling": 6.34, "hole_polaron_binding_meV": null, "hole_polaron_mass_m_e": null, "mean_longitudinal_polar_phonon_meV": 57}, "ground_state": {"method": "r²SCAN", "program": "dft", "energy_above_hull_meV_per_atom": 0, "magnetic_order": "none"}, "notes_on_the_results": {"notes": ["ε∞ is 3.12 and ε₀ is 10.5, and 1/ε∞ − 1/ε₀, as a mean over directions, is 0.222. The longitudinal polar modes that screen most lie between 19 and 103 meV. One mean stands for them only roughly.", "Electrons, at Γ: the conductivity mass is 4.4, and α uses ⟨√m⟩² = 5.0. Summed over the polar modes, α is 7.93, and with a mean phonon of 57 meV the length √(ħ/2mω) is 3.7 Å. The polaron is bound by 542 meV, and its mass is 290. With the band's anisotropy, the coupling is taken to add to the polaron's mass as α = 9.12 would in a round band. By direction and band, the masses run from about 2.9 to 16 or more, so one mass stands for them only roughly. The polaron's binding and mass count as no value, since so strongly coupled a carrier may well trap itself and hop, which a large polaron's model doesn't describe.", "Holes, at the zone-boundary point k = (0, 1, 0): the conductivity mass is 2.6, and α uses ⟨√m⟩² = 3.1. Summed over the polar modes, α is 6.34, and with a mean phonon of 56 meV the length √(ħ/2mω) is 4.7 Å. The polaron is bound by 402 meV, and its mass is 65. With the band's anisotropy, the coupling is taken to add to the polaron's mass as α = 7.71 would in a round band. By direction and band, the masses run from about 1.5 to 16 or more, so one mass stands for them only roughly. The polaron's binding and mass count as no value, since so strongly coupled a carrier may well trap itself and hop, which a large polaron's model doesn't describe. At Γ the valence bands are within 0.04 eV of this edge, which a parabola with that conductivity mass wouldn't be, so the holes' values are rough."]}, "run_times": {"this_property": ["r²SCAN DFPT Γ-point phonons, permittivity and Born charges with their ground state (12 atoms, 64 k-points, further k-points of its own for the field's response): 21 s on 16 vCPUs (AMD EPYC).", "r²SCAN single point with band energies, 2 runs (12 atoms, 64 k-points, bands at 105 k-points): 6 to 7 s each on 16 vCPUs (AMD EPYC).", "r²SCAN single point with band energies, 5 runs (12 atoms, 64 k-points): from 7 s to 10 s (both of those: bands at 8 k-points) on 4 vCPUs (AMD EPYC), summing to 42 s.", "Together these used 12 vCPU-minutes."]}}